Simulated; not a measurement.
{"formula": "AgPbPuO5", "space_group": "C2/c", "property": "magnetic ordering temperature, exchange couplings and magnons", "method": {"name": "r²SCAN+U (U = 1 eV on Pu) fit to collinear orders' energies, with a classical Monte Carlo", "program": "The DFT code and UppASD 6.0.2", "known_error": "Our tests had too few crystals with such spins to give its error."}, "notes": ["The couplings are from the energies of collinear orders, with the relaxed crystal held. 16 runs were made, in cells of up to 32 atoms. The k-meshes have 18 to 36 points.", "The Curie–Weiss temperature is much rougher than an ordering temperature, and can have the wrong sign where couplings compete.", "With the same couplings, quantum spins S would have mean-field and Curie–Weiss temperatures (S + 1)/S times as large as these classical ones.", "With a U the couplings and magnons may still be too strong. Classical spins order too low, which can hide that in the temperature.", "The remaining notes are on the crystal's structure and ground state.", "The ground state's band edges weren't searched for again with spin–orbit coupling, so its gap with that may be too wide. The ground state's two gaps alone don't show whether spin–orbit coupling has inverted the bands.", "With spin–orbit coupling a gap in r²SCAN+U is usually too narrow, unless the bands are inverted, so it needn't be nearer the real one than the gap without.", "r²SCAN+U can choose the wrong magnetic order, or give one to a crystal that really has none."], "caution": "The crystal's structure or ground state is in some doubt; see the notes after the results.", "structure": {"cell": {"a": 7.673, "b": 9.858, "c": 7.77, "beta": 113.19}, "sites": [["Ag", "4e", 0, 0.0061, 0.25], ["Pb", "4e", 0, 0.4565, 0.25], ["Pu", "4c", 0.25, 0.25, 0], ["O", "4e", 0, 0.6958, 0.25], ["O", "8f", 0.0981, 0.199, 0.1178], ["O", "8f", 0.218, 0.4516, 0.0665]], "relaxed_in": "r²SCAN+U (U = 1 eV on Pu)", "starting_structure": "a calculated one from the Alexandria database"}, "values": {"neel_temperature_K": null}, "ground_state": {"method": "r²SCAN+U", "program": "dft", "energy_above_hull_meV_per_atom": 163, "magnetic_order": "antiferromagnetic"}, "notes_on_the_results": {"notes": ["Because of the f moments of Pu, none of the figures below is given as a value.", "They are fitted to E = −Σ J e·e over pairs of unit vectors, so a positive J favours parallel spins. There are 7 couplings, out to 7.8 Å, which take in those of longer bonds. Of the couplings, 2 are too small to tell from none, and taken as none. The fit misses the energies by 0.02 meV per spin, where those energies span 1.3 meV per spin. The spins are Pu 1.0 μB, by the orders' net moments. Spin–orbit coupling is left out, and the functional describes the f moments of Pu badly, so what follows may be far from the truth.", "The chief couplings in meV, each with the first atom's number of such neighbours and how their spins lie: Pu–Pu +0.27 (2 at 4.25 Å, parallel), −0.23 (2 at 6.25 Å, opposed), −0.07 (2 at 6.25 Å, opposed), −0.17 (4 at 6.28 Å, opposed), −0.06 (2 at 6.45 Å, parallel).", "All of one atom's couplings add up to: Pu +1.68 meV. In such a sum each counts as positive where it favours this order. In the model, parallel spins lie 1.3 meV per spin above this order, with the structure held.", "In the model this order is stable against every small turn, so no spiral, canting or other order lies lower.", "In a classical Monte Carlo (UppASD) it orders at 4.8 K, against 6.5 K in mean field. The Curie–Weiss temperature is −3.3 K for these classical spins.", "Magnons, by UppASD's linear spin-wave theory without anisotropy: their band is 4.7 meV wide, and long waves travel at 1.9 km/s in the fastest direction and 0.97 in the slowest.", "The remaining notes are on the crystal's structure and ground state.", "The ground state's moments on plutonium are the spins alone, without the orbital moments that spin–orbit coupling brings. The real moments on plutonium, and their order, may be quite different, or they may vanish."]}, "run_times": {"this_property": ["r²SCAN+U single point, 15 runs (spin-polarised): from 26 s (16 atoms, 36 k-points) to 72 s (32 atoms, 24 k-points) on 16 vCPUs, summing to 12 min.", "r²SCAN+U single point (16 atoms, 36 k-points, spin-polarised): 84 s on 4 vCPUs (Intel Xeon).", "UppASD, classical Heisenberg Monte Carlo temperature scan with the model's ground state and spin waves (4 spins and 24 couplings per cell, supercells of some thousands of spins): 20 s on 16 vCPUs (AMD EPYC).", "Together these used 3.5 vCPU-hours."]}}